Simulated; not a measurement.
{"material": "amorphous SiO₂/largely crystalline HfO₂ with an oxide layer of 75% Al and 25% V", "family": "dipole layers between amorphous silica and largely crystalline hafnia", "design": {"dopant": "V", "codopant": "Al", "share": 75}, "added_cations_1e14_per_cm2": {"Al": 5.44, "V": 1.81}, "method": "Learned potentials made this structure. NEP89 quenched the two films, and PET-MAD relaxed them, and then, with every mass set to 25 u, melted the middle of the stack at 5000 K, held it at 3200 K for 4.5 ps, cooled it to 1400 K in 9 ps and then to 100 K, and relaxed it. r²SCAN at 500 eV (PAW, Γ point, dipole correction) then relaxed it for up to 12 steps, towards 0.12 eV/Å. Atoms tagged 0 stayed where the potentials put them, and those tagged 2 moved as one body. The undoped stacks' and crystalline oxides' values were calculated beforehand in the DFT code, with the same PAW files. A threshold shift is the vacuum step of a blank, which is the same stack with a layer of HfO₂, less this stack's.", "check_against_measurements": "This method missed its check: for six elements, differences between mean shifts were 0.32 V off, where 0.25 was allowed and predicting no change gives 0.44. That supports a large change's direction, and not its size. The other quantities are unchecked. Measured with Al alone, in other stacks: +40 mV for each 10¹⁴/cm² (Suarez-Segovia et al., IEEE Electron Device Letters), and +0.12 V for 0.56 nm of its oxide (Zheng et al., IEEE Transactions on Electron Devices, 2022). No measured shift was compared for V.", "limits": "There is no silicon channel, gate metal or fixed charge, and the layer was put at the interface by hand. The potentials have no explicit long-range electrostatics. PET-MAD's energies favour large dipoles more than r²SCAN's do, so it probably exaggerates differences between layers. The slab's free faces can set its gap. The melt's height is fixed by an assumed volume for each oxide, which the added thickness mostly repeats.", "note": "This is one small glass. Its step scatters from glass to glass by 0.6 to 1.2 V, depending on the layer, so only the mean of many is a prediction. A state's shares are as the DFT code divides it among the atoms, and another division would give other shares.", "zero_of_the_shifts": "The blank only adds HfO₂ to HfO₂, which should shift nothing, yet its vacuum step lies 0.26 ± 0.05 V from that of the stack with no layer, for an unknown cause. So the zero of these shifts is unsure by about that much, and those from the blank were mostly more negative than the measured ones.", "threshold_shift_of_all_cells_V": {"mean": 0.284, "standard_error": 0.077, "cells": 127, "mean_from_the_stack_with_no_layer": 0.555}, "r2SCAN": {"vacuum_step_hafnia_less_silica_eV": -2.177, "slab_gap_eV": 2.041, "highest_filled_state_shares": {"O": 0.95, "Si": 0.02, "Hf": 0.01, "Al": 0.01, "V": 0.0}, "lowest_empty_state_shares": {"O": 0.27, "Si": 0.0, "Hf": 0.03, "Al": 0.0, "V": 0.7}, "threshold_shift_V": 0.789, "largest_force_left_eV_per_angstrom": 0.092, "dopants": {"Al": {"effective_coordination_number": 4.5, "oxygen_bond_angstrom": 1.831, "share_of_its_oxygens_on_Si": 0.29, "share_of_its_oxygens_on_Hf": 0.67}, "V": {"effective_coordination_number": 3.88, "oxygen_bond_angstrom": 1.707, "share_of_its_oxygens_on_Si": 0.0, "share_of_its_oxygens_on_Hf": 1.0}}, "Si_O_Si_bridges": 44, "oxygens_on_one_Si": 8, "O_O_bonds": 0}, "structure_from_the_learned_potentials": {"cell_angstrom": [10.5, 10.5, 29.0], "elements": "O O O Si O O Si Si O O O O O O Si O O Si Si O O O Si O O Si Si Si Si O O O Si Si O O O O O O O O O Si O Si O O O O O O Si Si Si O Si O Si O Si O O Si O Si Si O O O O O O O Hf O O O Hf O O O Hf O O O O Hf Hf Hf O Hf Hf Hf O Hf Hf O Hf O Hf Hf O O O Hf Hf O O O O O Hf O O O Hf O O O Hf Hf O Hf O Hf Hf O O O O O O O O O Hf O O O O O O O O O O Al Al O O O O O O O O Al O O O Al Al V Al V", "tags": "0010101110110011100001100000111101010111100011001100110001111111000011002121222112111212221121211121112122122111121222122221211111122211222212121111111111111111111111", "positions_angstrom": [[1.993, 1.491, 9.034], [4.124, 2.274, 7.637], [1.011, 10.383, 12.153], [9.264, 4.665, 6.112], [8.864, 9.106, 10.328], [5.684, 2.677, 5.605], [4.333, 9.902, 9.682], [3.944, 3.727, 11.385], [7.901, 0.974, 10.315], [8.797, 4.752, 7.667], [6.926, 9.027, 12.053], [1.028, 5.736, 9.836], [2.145, 7.383, 8.097], [10.11, 0.345, 8.789], [6.669, 5.127, 10.94], [9.323, 8.086, 12.8], [3.662, 3.465, 9.818], [0.971, 0.713, 8.026], [4.201, 2.12, 6.031], [4.209, 0.537, 5.669], [8.827, 8.846, 6.122], [3.901, 2.334, 12.206], [8.665, 10.403, 9.37], [0.707, 1.694, 6.743], [6.186, 9.282, 6.101], [2.077, 8.446, 6.864], [9.853, 7.606, 6.432], [4.667, 9.713, 6.49], [4.838, 1.009, 12.009], [2.308, 8.264, 12.524], [1.702, 8.476, 19.601], [6.708, 4.665, 9.376], [0.854, 7.152, 9.061], [9.194, 3.703, 11.276], [7.365, 2.613, 7.736], [5.421, 4.363, 11.624], [4.688, 10.034, 8.078], [2.798, 9.762, 10.196], [0.73, 6.09, 12.502], [0.83, 8.249, 10.287], [4.262, 10.246, 12.768], [10.065, 7.369, 8.058], [2.804, 2.816, 5.458], [7.881, 3.848, 8.654], [4.937, 0.721, 10.394], [7.861, 1.267, 11.921], [1.689, 9.894, 7.469], [1.978, 3.761, 7.735], [0.28, 3.838, 11.44], [6.447, 6.687, 11.046], [3.549, 8.567, 6.189], [7.71, 10.076, 8.125], [1.721, 9.202, 11.273], [1.239, 5.147, 11.359], [2.926, 2.761, 8.604], [8.186, 3.61, 5.439], [1.425, 3.113, 6.349], [4.974, 8.56, 10.341], [8.527, 9.13, 11.905], [8.757, 0.092, 12.594], [5.772, 8.005, 11.615], [8.719, 2.563, 12.296], [6.358, 1.413, 12.454], [9.334, 8.181, 14.462], [9.304, 6.249, 5.696], [7.235, 2.443, 6.114], [7.643, 9.903, 6.515], [7.726, 0.898, 5.823], [8.934, 3.296, 9.736], [2.769, 4.758, 11.768], [0.268, 4.088, 5.779], [0.856, 7.983, 5.88], [8.244, 4.826, 23.508], [9.322, 1.445, 19.963], [1.7, 3.073, 23.132], [8.012, 3.608, 16.636], [8.242, 1.326, 23.504], [0.228, 10.074, 21.747], [9.615, 8.323, 22.034], [1.605, 0.986, 19.551], [2.243, 9.717, 17.411], [0.226, 3.075, 21.745], [3.136, 10.243, 19.42], [5.101, 4.24, 17.28], [6.57, 2.139, 18.635], [2.951, 10.081, 21.549], [1.462, 5.112, 19.351], [1.7, 10.074, 23.135], [1.701, 6.572, 23.128], [6.951, 6.573, 23.136], [4.381, 1.282, 19.851], [1.471, 2.94, 19.582], [4.367, 8.326, 22.031], [8.55, 3.106, 18.97], [2.995, 8.326, 23.501], [8.756, 10.105, 19.259], [4.941, 3.339, 19.088], [7.012, 4.595, 19.045], [6.947, 3.073, 23.133], [9.557, 1.774, 14.897], [6.039, 0.651, 17.428], [8.326, 6.4, 19.413], [0.552, 1.324, 23.561], [9.181, 8.206, 19.909], [2.995, 4.823, 23.499], [9.614, 1.324, 22.033], [3.605, 5.784, 15.922], [5.803, 8.327, 23.561], [5.476, 3.072, 21.743], [1.899, 4.737, 16.625], [0.03, 3.354, 18.214], [10.053, 9.394, 17.852], [2.889, 2.855, 16.164], [2.953, 6.575, 21.545], [9.217, 5.814, 17.712], [5.479, 6.575, 21.746], [4.362, 1.323, 22.033], [0.554, 4.826, 23.558], [1.15, 6.984, 17.599], [8.202, 10.074, 21.55], [6.95, 10.074, 23.133], [9.612, 4.824, 22.033], [8.245, 8.324, 23.506], [6.79, 5.246, 17.031], [0.554, 8.321, 23.559], [2.829, 6.527, 19.45], [0.735, 0.39, 14.105], [4.631, 9.622, 17.773], [3.944, 6.872, 17.769], [1.63, 1.858, 15.144], [4.289, 8.291, 19.909], [8.201, 6.574, 21.55], [0.229, 6.573, 21.739], [5.802, 4.824, 23.558], [8.772, 1.229, 17.584], [9.352, 4.742, 20.022], [4.366, 4.824, 22.029], [5.801, 1.323, 23.559], [2.948, 3.069, 21.546], [2.993, 1.325, 23.509], [4.214, 5.004, 19.944], [8.198, 3.077, 21.549], [3.037, 2.992, 18.356], [5.481, 10.075, 21.74], [9.952, 9.633, 14.885], [5.088, 7.695, 13.086], [0.026, 7.172, 14.852], [5.232, 8.038, 18.39], [0.481, 5.165, 17.728], [5.709, 6.291, 15.619], [7.006, 9.754, 18.517], [3.792, 4.073, 14.975], [2.866, 7.048, 14.646], [2.428, 9.843, 14.742], [4.188, 1.184, 16.502], [7.775, 7.96, 14.91], [6.958, 1.09, 15.699], [3.577, 9.986, 16.15], [4.795, 8.98, 15.24], [8.151, 4.918, 11.584], [6.686, 7.01, 18.251], [1.367, 7.092, 13.7], [6.036, 7.801, 14.695], [8.418, 1.941, 16.059], [3.638, 8.856, 13.693], [1.026, 8.616, 18.004]]}, "structure_after_r2SCAN": {"cell_angstrom": [10.5, 10.5, 29.0], "elements": "O O O Si O O Si Si O O O O O O Si O O Si Si O O O Si O O Si Si Si Si O O O Si Si O O O O O O O O O Si O Si O O O O O O Si Si Si O Si O Si O Si O O Si O Si Si O O O O O O O Hf O O O Hf O O O Hf O O O O Hf Hf Hf O Hf Hf Hf O Hf Hf O Hf O Hf Hf O O O Hf Hf O O O O O Hf O O O Hf O O O Hf Hf O Hf O Hf Hf O O O O O O O O O Hf O O O O O O O O O O Al Al O O O O O O O O Al O O O Al Al V Al V", "tags": "0010101110110011100001100000111101010111100011001100110001111111000011002121222112111212221121211121112122122111121222122221211111122211222212121111111111111111111111", "positions_angstrom": [[1.993, 1.491, 9.034], [4.124, 2.274, 7.637], [1.002, 10.401, 12.071], [9.264, 4.665, 6.112], [8.848, 9.105, 10.312], [5.684, 2.677, 5.605], [4.342, 9.925, 9.662], [3.934, 3.738, 11.386], [7.898, 0.98, 10.304], [8.797, 4.752, 7.667], [6.951, 8.99, 12.088], [1.021, 5.741, 9.843], [2.145, 7.383, 8.097], [10.11, 0.345, 8.789], [6.66, 5.13, 10.919], [9.362, 8.106, 12.782], [3.654, 3.472, 9.822], [0.971, 0.713, 8.026], [4.201, 2.12, 6.031], [4.209, 0.537, 5.669], [8.827, 8.846, 6.122], [3.905, 2.342, 12.203], [8.665, 10.408, 9.358], [0.707, 1.694, 6.743], [6.186, 9.282, 6.101], [2.077, 8.446, 6.864], [9.853, 7.606, 6.432], [4.667, 9.713, 6.49], [4.835, 1.017, 11.982], [2.293, 8.265, 12.445], [1.672, 8.461, 19.419], [6.697, 4.654, 9.367], [0.854, 7.152, 9.061], [9.179, 3.711, 11.278], [7.365, 2.613, 7.736], [5.406, 4.393, 11.619], [4.688, 10.034, 8.078], [2.811, 9.748, 10.152], [0.7, 6.084, 12.498], [0.803, 8.268, 10.254], [4.261, 10.238, 12.712], [10.065, 7.369, 8.058], [2.804, 2.816, 5.458], [7.881, 3.848, 8.654], [4.926, 0.754, 10.367], [7.855, 1.27, 11.903], [1.689, 9.894, 7.469], [1.978, 3.761, 7.735], [0.264, 3.835, 11.447], [6.463, 6.695, 10.979], [3.549, 8.567, 6.189], [7.71, 10.076, 8.125], [1.714, 9.214, 11.209], [1.223, 5.143, 11.358], [2.926, 2.761, 8.604], [8.186, 3.61, 5.439], [1.425, 3.113, 6.349], [5.022, 8.598, 10.304], [8.544, 9.136, 11.888], [8.766, 0.101, 12.568], [5.796, 8.007, 11.563], [8.68, 2.579, 12.296], [6.354, 1.395, 12.445], [9.346, 8.216, 14.441], [9.304, 6.249, 5.696], [7.235, 2.443, 6.114], [7.643, 9.903, 6.515], [7.726, 0.898, 5.823], [8.928, 3.301, 9.743], [2.75, 4.757, 11.773], [0.268, 4.088, 5.779], [0.856, 7.983, 5.88], [8.196, 4.804, 23.311], [9.293, 1.43, 19.767], [1.651, 3.051, 22.935], [8.004, 3.558, 16.508], [8.193, 1.305, 23.307], [0.18, 10.053, 21.55], [9.566, 8.302, 21.836], [1.566, 0.954, 19.374], [2.222, 9.708, 17.246], [0.178, 3.054, 21.548], [3.109, 10.225, 19.233], [5.088, 4.213, 17.093], [6.541, 2.1, 18.439], [2.903, 10.059, 21.352], [1.442, 5.072, 19.177], [1.652, 10.052, 22.937], [1.652, 6.551, 22.931], [6.903, 6.552, 22.939], [4.342, 1.263, 19.676], [1.444, 2.903, 19.39], [4.318, 8.304, 21.834], [8.528, 3.083, 18.758], [2.946, 8.304, 23.303], [8.745, 10.083, 19.063], [4.916, 3.312, 18.893], [6.998, 4.573, 18.853], [6.899, 3.052, 22.936], [9.604, 1.796, 14.757], [6.047, 0.617, 17.218], [8.318, 6.38, 19.213], [0.503, 1.303, 23.363], [9.157, 8.186, 19.726], [2.946, 4.802, 23.302], [9.566, 1.302, 21.836], [3.634, 5.774, 15.742], [5.755, 8.306, 23.364], [5.428, 3.051, 21.546], [1.926, 4.722, 16.453], [0.012, 3.326, 18.009], [10.033, 9.328, 17.666], [2.927, 2.864, 15.976], [2.905, 6.554, 21.348], [9.228, 5.797, 17.524], [5.43, 6.554, 21.549], [4.313, 1.302, 21.836], [0.505, 4.805, 23.361], [1.19, 6.935, 17.451], [8.154, 10.053, 21.352], [6.901, 10.052, 22.936], [9.564, 4.803, 21.836], [8.196, 8.302, 23.309], [6.787, 5.216, 16.851], [0.505, 8.3, 23.362], [2.798, 6.499, 19.245], [0.743, 0.39, 14.006], [4.616, 9.616, 17.63], [3.946, 6.853, 17.597], [1.668, 1.875, 14.968], [4.267, 8.262, 19.726], [8.153, 6.552, 21.353], [0.18, 6.552, 21.542], [5.754, 4.802, 23.36], [8.772, 1.169, 17.397], [9.325, 4.71, 19.826], [4.317, 4.802, 21.832], [5.752, 1.302, 23.362], [2.899, 3.048, 21.348], [2.945, 1.304, 23.311], [4.184, 4.976, 19.747], [8.15, 3.056, 21.352], [3.014, 2.957, 18.173], [5.432, 10.054, 21.543], [9.952, 9.673, 14.852], [5.074, 7.675, 13.006], [0.047, 7.22, 14.84], [5.221, 8.018, 18.214], [0.486, 5.126, 17.544], [5.72, 6.283, 15.459], [7.008, 9.712, 18.316], [3.813, 4.082, 14.774], [2.871, 7.085, 14.54], [2.423, 9.823, 14.635], [4.2, 1.174, 16.342], [7.785, 7.983, 14.873], [6.982, 1.061, 15.493], [3.577, 9.977, 16.016], [4.817, 8.981, 15.139], [8.134, 4.926, 11.582], [6.67, 6.982, 18.073], [1.348, 7.136, 13.638], [6.058, 7.817, 14.584], [8.432, 1.911, 15.886], [3.636, 8.828, 13.599], [1.016, 8.577, 17.813]]}, "run_times": ["melt and quench of 2 cells with the learned potential PET-MAD, 64 runs (166 atoms): 2,394 to 5,449 s each on 4 vCPUs (AMD EPYC, Intel Xeon).", "r²SCAN relaxation, 128 runs (166 atoms): 111 to 646 s each on 16 vCPUs (AMD EPYC, Intel Xeon).", "HSE06 single point, 4 runs (166 atoms): 408 to 1,117 s each on 16 vCPUs (AMD EPYC, Intel Xeon)."]}